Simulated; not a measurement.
{"formula": "SnSe2", "space_group": "R-3m", "property": "dielectric response", "method": {"name": "r²SCAN perturbation theory for the field, and r²SCAN+rVV10 finite displacements for the vibrations, at 0 K", "program": "dft", "known_error": "In our tests against measurements, in r²SCAN, electronic permittivities of main-group and closed-shell compounds were typically 4% too high (65 crystals), and static ones under 20 were 4% off (85, mostly measured at room temperature)."}, "notes": ["In our tests on crystals that have gaps under 1.5 eV and no Pb or Bi, the electronic permittivity was up to 40% off.", "The indices and the reflectance, at normal incidence, hold well below the gap and above the vibrations, and the polarisability is by Clausius and Mossotti's relation. A single permittivity is a mean over directions, and the single index and the reflectance follow from the mean electronic permittivity. The principal indices are listed lowest first, and the birefringence is their spread.", "Tensors have x along a and y in the plane of a and b, and a Born tensor is that of the atom at its site's listed position, with a row for each direction of the field.", "The listed frequencies are harmonic, at Γ and transverse, with each degenerate set given once. Stability away from Γ wasn't calculated.", "The values leave out spin–orbit coupling."], "caution": "Some of these results are doubtful; see the notes after them.", "values": {"static_permittivity": 15.1, "electronic_permittivity": 8.19, "ionic_permittivity": 6.89, "refractive_index": 2.86, "principal_refractive_indices": [2.434, 3.054, 3.054], "birefringence": 0.62, "reflectance_below_the_gap": 0.233, "electronic_polarisability_Å3_per_formula_unit": 13.5, "static_permittivity_tensor": [[19.5, 0, 0], [0, 19.5, 0], [0, 0, 6.3]], "electronic_permittivity_tensor": [[9.33, 0, 0], [0, 9.33, 0], [0, 0, 5.93]], "born_charges_e": [{"site": "Sn", "mean": 3.85, "tensor": [[4.97, 0, 0], [0, 4.97, 0], [0, 0, 1.63]]}, {"site": "Se", "mean": -1.93, "tensor": [[-2.48, 0, 0], [0, -2.48, 0], [0, 0, -0.81]]}], "infrared_active_frequencies_cm-1": [148, 252], "permittivity_that_each_adds": [6.76, 0.13], "other_optical_frequencies_cm-1": [110, 191], "highest_polar_longitudinal_frequency_cm-1": 260}, "measured": ["Measured on SnSe2 (P-3m1): electronic permittivity 10.7 (in the basal plane).", "Measured on SnSe2 (P-3m1): electronic permittivity 9.4 (along c, infrared reflectivity).", "Measured on SnSe2 (P-3m1): refractive index 2.88 (along c).", "Measured on SnSe2 (P-3m1): refractive index 3.26 (in the basal plane).", "Measured on SnSe2 (CdI2 type, P-3m1): size of the birefringence 0.38 (single crystal, at 1000 nm).", "Measured on SnSe2 (P-3m1): static permittivity 10 (along c, infrared reflectivity).", "Measured on SnSe2 (P-3m1): static permittivity 23.2 (in the basal plane, infrared reflectivity)."], "structure": {"cell": {"a": 3.824, "c": 19.029}, "sites": [["Sn", "3a", 0, 0, 0], ["Se", "6c", 0, 0, 0.2506]], "relaxed_in": "r²SCAN+rVV10", "starting_structure": "a calculated one from the Alexandria database"}, "ground_state": {"method": "r²SCAN+rVV10", "program": "dft", "energy_above_hull_meV_per_atom": 6, "magnetic_order": "none"}, "notes_on_the_results": {"notes": ["The least direct gap is only 0.80 eV in r²SCAN, whose gaps are usually too narrow, so the electronic permittivity and the figures that follow from it may be too large. In our tests r²SCAN's ε∞ was 7% above measurement in GaAs, but 29% in Cu₂O, whose band edge has d states.", "Of the 6.89 that the ions add to the mean permittivity, 6.76 comes from the vibration at 148 cm⁻¹ (kinetic energy 57% Sn and 43% Se). The polar vibrations' mean frequency, weighted by what each adds and taken over inverse squares, is 149 cm⁻¹.", "The lowest optical vibration's kinetic energy is 100% Se, and the highest one's 57% Sn and 43% Se.", "The structure's symmetry forbids piezoelectricity.", "The remaining notes are on the crystal's structure and ground state.", "The crystal's relaxation began in space group C2/m with 3 atoms in the primitive cell, and ended within 0.03 Å of the higher symmetry of space group R-3m.", "The crystal lies 6 meV per atom above another structure of this formula, a measured one (COD 1548807) in space group P-3m1.", "At its size, the gap in r²SCAN+rVV10 is typically 20 to 40% too narrow, by our tests, and can be under half the real one."]}, "run_times": {"this_property": ["r²SCAN+rVV10 finite-difference Γ-point phonons with their ground state (3 atoms, 500 k-points): 13 s on 16 vCPUs (AMD EPYC).", "r²SCAN DFPT permittivity and Born charges with their ground state (3 atoms, 500 k-points, further k-points of its own for the field's response): 38 s on 4 vCPUs (AMD EPYC).", "Together these used 6.0 vCPU-minutes."]}}